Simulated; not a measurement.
{"formula": "Sc3Co2Ge3", "space_group": "Cmcm", "property": "vacancy", "of": {"defect": "Co vacancy", "charge": 0}, "method": {"name": "r²SCAN supercell, relaxed in a fixed cell", "program": "dft", "known_error": "In 25 pure metals the vacancy's energy was 0.3 eV from the measured one on average and up to 1.1 eV off; no alloy or metallic compound was checked, and of magnetic compounds only two oxides, whose O vacancies were 0.3 and 0.9 eV too high."}, "notes": ["It is in an antiferromagnetic supercell of 96 atoms that repeats every 10.0 Å.", "In the compound the chemical potential of Co is at most its element's, and wherever it is lower, the vacancy costs less by as much.", "The remaining notes are on the crystal's structure and ground state.", "r²SCAN puts the magnetic metals Cr, Fe and Co too low in energy beside many of their compounds, so one that has been made can seem unstable, most of all where that element is among its competing phases.", "r²SCAN can give a metal moments that are too large, or that the real one lacks, and can choose the wrong order."], "caution": "Some of these results are doubtful; see the notes after them.", "values": {"formation_energy_with_its_atom_put_in_its_element_eV": 0.98, "the_same_with_no_atom_moved_eV": 1.17, "element_as": "ferromagnetic fcc Co (space group Fm-3m, lower in r²SCAN than its usual form)", "change_of_net_moment_muB": 1.3}, "structure": {"cell": {"a": 4.029, "b": 9.962, "c": 13.129}, "sites": [["Sc", "4c", 0, 0.1429, 0.25], ["Sc", "8f", 0, 0.4179, 0.1108], ["Co", "8f", 0, 0.2873, 0.5874], ["Ge", "4c", 0, 0.8413, 0.25], ["Ge", "8f", 0, 0.116, 0.0429]], "relaxed_in": "r²SCAN", "starting_structure": "a measured one from the Crystallography Open Database"}, "ground_state": {"method": "r²SCAN", "program": "dft", "energy_above_hull_meV_per_atom": 12, "magnetic_order": "antiferromagnetic"}, "notes_on_the_results": {"notes": ["Relaxing moves the nearest atoms: 4 Ge by between 0.16 Å inwards and 0.03 Å outwards.", "A learned potential (PET-OMat) finds the crystal itself ready to distort, which may be its own error, so DFT started from the undistorted crystal. Other minima weren't looked for, and one may be lower."]}, "run_times": {"this_property": ["The learned potential PET-OMat, relaxations of a supercell with a vacancy (95 atoms, 1 defect position): 66 s on 16 vCPUs (Intel Xeon).", "r²SCAN relaxation in a fixed cell, 2 runs (12 k-points, spin-polarised): 6.4 min (96 atoms, 4 steps) and 10 min (95 atoms, 5 steps) on 16 vCPUs (Intel Xeon).", "r²SCAN single point, 4 runs (spin-polarised): from 26 s (32 atoms, 36 k-points) to 19 min (95 atoms, 96 k-points) on 16 vCPUs, summing to 24 min.", "Together these used 11 vCPU-hours.", "Its runs, timed or not, include those on the perfect crystal, but not any shared ones behind its element's energy."]}}